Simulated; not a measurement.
{"formula": "Ca2Ir3Zn", "space_group": "R-3m", "property": "Mössbauer parameters", "of": {"nucleus": "193Ir"}, "method": {"name": "r²SCAN", "program": "dft", "known_error": "These runs use the DFT code's usual PAW data, as the ground state did."}, "notes": ["The hyperfine field rests on the calculated magnetic order, leaves out its orbital and dipolar parts, which can be as large, and isn't given as a value. It has hardly been tested at this nucleus, and may be several times off.", "Spin–orbit coupling is left out, which can move the gradients at and beside Ir. In our tests it moved some heavy elements' by next to nothing, and Bi's in Bi₂Se₃ by over half.", "The gradients are those of the magnetic state, whose order, uneven filling of the orbitals or slight distortion can give a site a gradient or an asymmetry that the structure's symmetry forbids."], "caution": "The crystal's structure or ground state is in some doubt; see the notes after the results.", "values": {"sites": {"Ir": {"isomer_shift_mm_per_s": 1.0, "quadrupole_splitting_mm_per_s": -4.23, "Vzz_1e21_V_per_m2": -25.9, "asymmetry": 0.6, "Vzz_axis": "at 40° to its shortest bond (to Zn)", "contact_hyperfine_field_T": null}}}, "structure": {"cell": {"a": 5.39, "c": 12.699}, "sites": [["Ca", "6c", 0, 0, 0.3774], ["Ir", "9d", 0.5, 0, 0.5], ["Zn", "3a", 0, 0, 0]], "relaxed_in": "r²SCAN", "starting_structure": "a calculated one from the Alexandria database"}, "ground_state": {"method": "r²SCAN", "program": "dft", "energy_above_hull_meV_per_atom": 76, "magnetic_order": "antiferromagnetic", "kind_of_order_is_decided_in_this_method": false}, "notes_on_the_results": {"notes": ["The parameters are for atoms at rest. Velocities are for the γ ray of 73 keV. The splitting has the sign of eQVzz, for the ground level's tabulated quadrupole moment Q of +751 mb (Stone, IAEA, INDC(NDS)-0833, 2021).", "At Ir the calculation gives a contact hyperfine field of size 5.7 T.", "By Löwdin's projections in the DFT code, Ir's d orbitals hold 8.16 electrons, and dxy + dx²−y² − (dxz + dyz)/2 − dz² is +0.29, with z along the axis of Vzz. These counts move charge from anions to cations, so they compare only between sites with like neighbours, and to about 0.03 electron. A positive imbalance makes Vzz more positive, but uneven p orbitals, which aren't counted, often outweigh it.", "The isomer shift is against Ir metal, from the density at the nucleus by a straight line that is fitted to the measured shifts of 7 sites. So few sites make the known error itself unsure, and five of them are complex ions, which we calculated in salts of our own choice.", "The remaining notes are on the crystal's structure and ground state.", "The crystal lies 76 meV per atom above another structure of this formula, one from our own calculations in space group Pmna.", "The magnetic order is undecided, since the lowest states are too close to rank with confidence. DFT often gives a metal weak moments that the real one lacks, so this one's may not be real.", "The moments vanish in a run with spin–orbit coupling, so the magnetic order that is given may exist only without it."]}, "run_times": {"this_property": ["r²SCAN single point with electric field gradients (12 atoms, 864 k-points, spin-polarised): 37 s on 16 vCPUs (Intel Xeon).", "r²SCAN single point with electric field gradients on a coarser k-mesh as a check (12 atoms, 500 k-points, spin-polarised): 98 s on 4 vCPUs (Intel Xeon).", "r²SCAN single point (12 atoms, 512 k-points, spin-polarised): 30 s on 16 vCPUs (AMD EPYC).", "Together these used 24 vCPU-minutes."]}}